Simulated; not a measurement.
{"formula": "Yb3SnO", "space_group": "Pm-3m", "property": "surface energy and work function", "of": {"face": "(1 1 1)", "termination": "half a plane of O, with Yb3Sn at 1.37 Å beneath it as cut"}, "method": {"name": "r²SCAN on a slab", "program": "dft", "known_error": "In our r²SCAN tests, work functions were 0.2 eV too low on average and up to 0.7 (37 faces of 16 crystals), and five elements' mean surface energies within 21% of measurement; compounds' are untested."}, "notes": ["The surface stress is rough: in our test on one face of a metal, it went from 0.8 to 1.9 N/m with the mesh and the thickness.", "The cut leaves half of one plane on each side, and a face that ends in a whole plane can have very different values.", "The cut breaks 15.3 Yb–Sn (3.36 Å), 15.3 Yb–Yb (3.36 Å) and 7.6 Yb–O (2.38 Å) bonds per nm², for the two new faces together.", "The slab is bare and stoichiometric. A learned potential (PET-OMat) chose its cut and starting positions, from which r²SCAN relaxed it. A reconstruction may have been missed, and no other thickness was tried.", "The values leave out spin–orbit coupling.", "The remaining notes are on the crystal's structure and ground state.", "r²SCAN binds trivalent Yb too weakly, by about 0.6 eV for each Yb atom beyond its usual error, and divalent YbCl₂ by 0.4, in our tests against measurement."], "caution": "Some of these results are doubtful; see the notes after them.", "structure": {"cell": {"a": 4.758}, "sites": [["Yb", "3c", 0, 0.5, 0.5], ["Sn", "1a", 0, 0, 0], ["O", "1b", 0.5, 0.5, 0.5]], "relaxed_in": "r²SCAN", "starting_structure": "a measured one from the Crystallography Open Database", "slab": {"atoms": 60, "thickness_A": 16.5, "surface_cell": {"a": 6.73, "b": 11.66, "gamma": 90.0}}}, "values": {"surface_energy_J_per_m2": 1.15, "work_function_eV": 3.49, "tensile_surface_stress_averaged_over_directions_N_per_m": 0.3, "outer_atoms_move_out_from_slab_middle_A": {"O": -0.39}}, "ground_state": {"method": "r²SCAN", "program": "dft", "energy_above_hull_meV_per_atom": 0, "magnetic_order": "none"}, "notes_on_the_results": {"notes": ["Those differ slightly, which adds to the error of any difference between the runs, and can by itself fail a check.", "Another cut of this face gives 1.16 J/m², as the mean of its two sides.", "The remaining notes are on the crystal's structure and ground state.", "r²SCAN puts ytterbium's filled 4f states too high, which often closes a gap. In that functional the crystal's electrons nearly fill whole bands, so the real one may well be a semiconductor.", "Spin–orbit coupling takes the ground state's density of states at the Fermi level from 0.39 to 8.24 per eV per atom. So large a change may come from a sharp peak, and is then unreliable."]}, "run_times": {"this_property": ["The learned potential PET-OMat, first guess at the structure, which DFT may not use (5 atoms): 8 s on 4 vCPUs (AMD EPYC).", "The learned potential PET-OMat, screening and relaxations of candidate slabs, 3 runs (at most 112 atoms): from 30 s (1 face) to 2.1 min (7 faces) on 16 vCPUs (AMD EPYC), summing to 3.7 min.", "r²SCAN relaxation in a fixed cell (30 atoms, 36 k-points, cell with vacuum, 7 steps): 58 s on one H100 GPU.", "r²SCAN relaxation in a fixed cell (30 atoms, 36 k-points, cell with vacuum, 5 steps): 27 min on 4 vCPUs (Intel Xeon Platinum 8488C).", "r²SCAN single point (30 atoms, 81 k-points, cell with vacuum): 19 s on one H100 GPU.", "r²SCAN single point, 3 runs: from 77 s (10 atoms, 1,134 k-points) to 17 min (30 atoms, 81 k-points, cell with vacuum) on 4 vCPUs, summing to 20 min.", "r²SCAN relaxation in a fixed cell, 3 runs (24 k-points, cell with vacuum): from 84 s (50 atoms, 5 steps) to 2.7 min (50 atoms, 6 steps) on 16 vCPUs, summing to 6.7 min.", "r²SCAN single point (60 atoms, 45 k-points, cell with vacuum): 7 s on one H100 GPU.", "r²SCAN single point (10 atoms, 1,080 k-points): 2.1 min on 4 vCPUs (AMD EPYC 9R45).", "r²SCAN single point, 3 runs: from 27 s (10 atoms, 1,080 k-points) to 2.5 min (50 atoms, 54 k-points, cell with vacuum) on 16 vCPUs (AMD EPYC), summing to 4.0 min.", "Together these used 7.1 vCPU-hours and 83 s of an H100.", "These runs were for 5 cuts of its faces together."]}}